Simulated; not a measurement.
{"formula": "Y5Os2O12", "space_group": "C2/m", "property": "electric field gradients and quadrupole couplings", "method": {"name": "r²SCAN", "program": "dft", "known_error": "These runs use the DFT code's usual PAW data, as the ground state did."}, "notes": ["The gradients are for atoms at rest. Vzz is the tensor's principal value of largest size. A coupling is the size of eQVzz/h, for the isotope's tabulated quadrupole moment Q (Stone, IAEA, INDC(NDS)-0833, 2021). A site's number counts its element's sites in the structure's order.", "Spin–orbit coupling is left out, which can move the gradients at and beside Os. In our tests it moved some heavy elements' by next to nothing, and Bi's in Bi₂Se₃ by over half.", "We haven't compared a gradient at Os with measurement, so the known error doesn't cover it.", "The gradients are those of the magnetic state, whose order, uneven filling of the orbitals or slight distortion can give a site a gradient or an asymmetry that the structure's symmetry forbids. Where it makes a site's atoms differ, the largest is given. An NQR line leaves out the hyperfine field of that order, which would split it.", "The gradient at Os depends on how its open d shell is filled, which spin–orbit coupling, left out here, can change. In our tests on four salts of Fe with nearly degenerate d orbitals, the splittings were mostly 1.6 to 3 times too large.", "The remaining notes are on the crystal's structure and ground state.", "The magnetic orders were compared without spin–orbit coupling, which is strong on Os, and can change which is lowest.", "r²SCAN can choose the wrong magnetic order, or give one to a crystal that really has none."], "caution": "Some of these results are doubtful; see the notes after them.", "values": {"sites": {"Y1": {"Vzz_1e21_V_per_m2": 8.62, "asymmetry": 0.85}, "Y2": {"Vzz_1e21_V_per_m2": 2.17, "asymmetry": 0.77}, "Y3": {"Vzz_1e21_V_per_m2": -3.16, "asymmetry": 0.37}, "Os": {"Vzz_1e21_V_per_m2": -36.7, "asymmetry": 0.86, "Vzz_axis": "towards a neighbouring O", "isotope": "189Os", "quadrupole_coupling_size_MHz": 763, "highest_NQR_line_MHz": 426}, "O1": {"Vzz_1e21_V_per_m2": -12.0, "asymmetry": 0.4, "isotope": "17O", "quadrupole_coupling_size_MHz": 7.4, "highest_NQR_line_MHz": 2.16}, "O2": {"Vzz_1e21_V_per_m2": -7.24, "asymmetry": 0.82, "isotope": "17O", "quadrupole_coupling_size_MHz": 4.48, "highest_NQR_line_MHz": 1.22}, "O3": {"Vzz_1e21_V_per_m2": -1.59, "asymmetry": 0.33, "isotope": "17O", "quadrupole_coupling_size_MHz": 0.985, "highest_NQR_line_MHz": 0.289}, "O4": {"Vzz_1e21_V_per_m2": 5.77, "asymmetry": 0.81, "isotope": "17O", "quadrupole_coupling_size_MHz": 3.57, "highest_NQR_line_MHz": 0.975}}}, "structure": {"cell": {"a": 12.459, "b": 5.627, "c": 7.448, "beta": 107.7}, "sites": [["Y", "2a", 0, 0, 0], ["Y", "4i", 0.302, 0, 0.1415], ["Y", "4i", 0.3118, 0, 0.6711], ["Os", "4h", 0, 0.2201, 0.5], ["O", "4i", 0.0008, 0, 0.2962], ["O", "4i", 0.4988, 0, 0.3257], ["O", "8j", 0.1533, 0.2517, 0.0734], ["O", "8j", 0.165, 0.2504, 0.5844]], "relaxed_in": "r²SCAN", "starting_structure": "a calculated one from the Open Quantum Materials Database"}, "ground_state": {"method": "r²SCAN", "program": "dft", "energy_above_hull_meV_per_atom": 7, "magnetic_order": "antiferromagnetic"}, "notes_on_the_results": {"notes": ["By Löwdin's projections in the DFT code, Os's d orbitals hold 5.92 electrons, and dxy + dx²−y² − (dxz + dyz)/2 − dz² is −0.24, with z along the axis of Vzz. These counts move charge from anions to cations, so they compare only between sites with like neighbours, and to about 0.03 electron. A positive imbalance makes Vzz more positive, but uneven p orbitals, which aren't counted, often outweigh it.", "Where the asymmetry is near 1, Vzz's sign and axis say little.", "The remaining notes are on the crystal's structure and ground state.", "Without a U, the gap in r²SCAN of a compound with moments on an open d shell can be several times too narrow."]}, "run_times": {"this_property": ["r²SCAN single point with electric field gradients (38 atoms, 90 k-points, spin-polarised): 2.7 min on 16 vCPUs (Intel Xeon).", "r²SCAN single point (38 atoms, 90 k-points, spin-polarised): 3.1 min on 16 vCPUs (Intel Xeon).", "Together these used 93 vCPU-minutes."]}}